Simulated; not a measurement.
{"formula": "Ti2Pt2SnSi", "space_group": "Pm", "property": "point defect", "of": {"defect": "Sn vacancy", "site": ["Sn", "1b", 0.3669, 0.5, 0.6165]}, "method": {"name": "HSE06 supercell at one k-point, with the atoms held where r²SCAN left them after a search in PBEsol, and corrected for its size, with a higher spin's energy counted from its closed shell's by a second code", "program": "VASP 6.6.1, with our DFT code for the band gap and the permittivities, our DFT code for the energy of a higher spin against its closed shell, and pydefect 0.10.1 for the correction", "known_error": "This sort of defect wasn't checked systematically, but donors' levels deeper than 0.1 eV were 0.3 eV from measured ones on average, and anion vacancies' 0.5 eV. None of those checks against measurement had a state whose energy was counted from its closed shell's by a second code, as one is here."}, "notes": ["The remaining notes are on the crystal's structure and ground state.", "In an intermetallic compound, boride, carbide or silicide of a transition metal, the gap in r²SCAN can be too wide as well as too narrow.", "With spin–orbit coupling a gap in r²SCAN is usually too narrow, so it needn't be nearer the real one than the gap without."], "caution": "Some of these results are doubtful; see the notes after them.", "structure": {"cell": {"a": 10.441, "b": 4.257, "c": 10.469, "beta": 109.44}, "sites": [["Ti", "1a", 0, 0, 0], ["Ti", "1a", 0.2426, 0, 0.7536], ["Ti", "1a", 0.4903, 0, 0.4848], ["Ti", "1a", 0.751, 0, 0.2467], ["Ti", "1b", 0.1201, 0.5, 0.3632], ["Ti", "1b", 0.3687, 0.5, 0.1199], ["Ti", "1b", 0.627, 0.5, 0.8765], ["Ti", "1b", 0.8658, 0.5, 0.6202], ["Pt", "1a", 0.239, 0, 0.9987], ["Pt", "1a", 0.4962, 0, 0.7466], ["Pt", "1a", 0.7326, 0, 0.4838], ["Pt", "1a", 0.9999, 0, 0.2391], ["Pt", "1b", 0.1178, 0.5, 0.6361], ["Pt", "1b", 0.3673, 0.5, 0.357], ["Pt", "1b", 0.635, 0.5, 0.1321], ["Pt", "1b", 0.882, 0.5, 0.8826], ["Sn", "1a", 0.4977, 0, -0.0001], ["Sn", "1a", 0.7478, 0, 0.7452], ["Sn", "1a", 0.9951, 0, 0.4955], ["Sn", "1b", 0.3669, 0.5, 0.6165], ["Si", "1a", 0.2455, 0, 0.243], ["Si", "1b", 0.1203, 0.5, 0.8757], ["Si", "1b", 0.619, 0.5, 0.3671], ["Si", "1b", 0.875, 0.5, 0.1223]], "relaxed_in": "r²SCAN", "starting_structure": "a calculated one from the Open Quantum Materials Database"}, "values": {"host_band_gap_eV": 1.43, "stable_charges": [2, 1, 0, -1, -2, -3, -4], "further_charges_may_be_stable": true, "transition_levels": [{"charges": "+2/+1", "above_valence_band_eV": 0.31, "below_conduction_band_eV": 1.13}, {"charges": "+1/0", "above_valence_band_eV": 0.62, "below_conduction_band_eV": 0.81}, {"charges": "0/-1", "above_valence_band_eV": 0.75, "below_conduction_band_eV": 0.68}, {"charges": "-1/-2", "above_valence_band_eV": null, "below_conduction_band_eV": null}, {"charges": "-2/-3", "above_valence_band_eV": 1.22, "below_conduction_band_eV": 0.22}, {"charges": "-3/-4", "above_valence_band_eV": 1.31, "below_conduction_band_eV": 0.13}]}, "ground_state": {"method": "r²SCAN", "program": "our DFT code", "energy_above_hull_meV_per_atom": 27, "magnetic_order": "none"}, "notes_on_the_results": {"notes": ["Charges from +2 to −4 were calculated, in a supercell of 72 atoms whose images lie 10.4 Å apart. There, at one mean-value k-point, away from Γ, VASP relaxed 19 defect structures with PBEsol, and then, with r²SCAN, the best at each charge that the defect held. A relaxation stops, often at its first step in the second functional, once it is predicted to gain under 4 meV more in the first or 8 meV in the second, and that gain is counted. One that runs out of steps may have up to 50 meV left. The size correction (after Kumagai and Oba) uses a static permittivity of 23. Of three sites it is on the one that is lowest at a charge of 0, by 0.02 and 0.14 eV in PBEsol. Its other charges were started only there, and on another site its levels may differ. Of the four sites that Sn has, only three were calculated.", "VASP then ran HSE06 on seven of the defect's structures and on the perfect cell, with the atoms held. Those are the states that were stable in r²SCAN or might become so, and the hybrid hasn't tested any other charge. The valence-band top is the perfect cell's highest level, moved by r²SCAN's step from its k-point to the true top, and the gap of 1.4 eV is HSE06's by our DFT code. These values leave out spin–orbit coupling, which narrows the ground state's gap by 0.12 eV.", "As the Fermi level rises through the gap, the defect's charge seems to go from +2 to +1, then 0, then −1, then −2, then −3, then −4. (+2/+1) lies 0.31 eV above the valence-band top and 1.13 eV below the conduction-band bottom. (+1/0) lies 0.62 eV above the valence-band top and 0.81 eV below the conduction-band bottom. (0/−1) lies 0.75 eV above the valence-band top and 0.68 eV below the conduction-band bottom. (−2/−3) lies 1.22 eV above the valence-band top and 0.22 eV below the conduction-band bottom. (−3/−4) lies 1.31 eV above the valence-band top and 0.13 eV below the conduction-band bottom.", "At a charge of 0, with two unpaired electrons and 46% of the atoms' spin on three Ti, its 4 nearest Pt (at first 2.64 to 2.72 Å away) move about 0.05 Å inwards, and its 6 nearest Ti (at first 3.02 to 3.14 Å away) move by under 0.05 Å on average. At a charge of −1, with one unpaired electron and 69% of the atoms' spin on four Ti, its 4 nearest Pt (at first 2.64 to 2.72 Å away) move about 0.05 Å inwards, and its 6 nearest Ti (at first 3.02 to 3.14 Å away) move about 0.05 Å inwards. At a charge of +1, with one unpaired electron and 68% of the atoms' spin on four Ti, its 4 nearest Pt (at first 2.64 to 2.72 Å away) move about 0.1 Å inwards, and its 6 nearest Ti (at first 3.02 to 3.14 Å away) move by under 0.05 Å on average. At a charge of −2, with two unpaired electrons and 63% of the atoms' spin on four Ti, its 4 nearest Pt (at first 2.64 to 2.72 Å away) move about 0.05 Å inwards, and its 6 nearest Ti (at first 3.02 to 3.14 Å away) move about 0.05 Å inwards. At a charge of +2, its 4 nearest Pt (at first 2.64 to 2.72 Å away) move about 0.1 Å inwards, and its 6 nearest Ti (at first 3.02 to 3.14 Å away) move about 0.05 Å outwards.", "Where a closed shell's last filled and first empty orbitals lay close in energy and were at least partly localised, our DFT code relaxed it in r²SCAN both without spin and as a triplet. For the charge of 0, where they lay 0.25 eV apart, the triplet was then relaxed in VASP too, and there it lies 0.01 eV higher than the closed shell. So the spin at 0 is unsure in r²SCAN. Our DFT code then ran HSE06 on both spins, each held at its own structure in r²SCAN. The higher spin's energy is VASP's for the closed shell plus our DFT code's difference, and its atoms' spins are our DFT code's, by Hirshfeld's partition. In HSE06 the triplet at 0 is 0.04 eV lower than the closed shell, and takes its place. That is too near for HSE06 to settle the spin. No state with opposed spins and no net moment was sought.", "This method has missed carriers that trap themselves on low-spin Co in its oxides, so it may miss one on Pt here, and a level near a band edge may in truth be deeper. That near the conduction-band bottom, and at so high a charge, (−2/−3) and (−3/−4) may not lie in the gap at all, given the error of the correction for the cell's size.", "Each charge's spin was chosen at a k-point that splits degenerate levels, and in PBEsol unless another came close there or a triplet was run as above, so a higher one may be the true one.", "The study in r²SCAN has these doubts, which the hybrid hasn't tested. A separate search, for the crystal's doping limits, found this defect lower, with a formation energy at the valence-band top of 4.83 eV at a charge of −2, 5.87 eV at −3 and 7.10 eV at −4, though perhaps on another site. So a stable charge or a level may be missing or wrong here.", "In r²SCAN another spin lay about as low at a charge of −1. The hybrid wasn't run with that spin, so such a charge may be more stable than it seems here.", "The charges 0, −1 and −3 are stable by 0.11 eV at most, which is within this method's error, so they may not all be stable.", "At some charges this defect may have a lower structure than the one that is described here, on this site or another. So the values that this is likeliest to change aren't given, and the others are for the structures that were found.", "The remaining notes are on the crystal's structure and ground state.", "The ground state's band edges weren't searched for again with spin–orbit coupling, so its gap with that may be too wide."]}, "run_times": {"this_property": ["Our DFT code, r²SCAN single point (24 atoms, 24 k-points): 27 s on 4 vCPUs (AMD EPYC).", "Our DFT code, HSE06 single point with band energies (24 atoms, 48 k-points, bands at 1 k-point): 5.6 min on 32 vCPUs (Intel Xeon).", "Our DFT code, r²SCAN single point with band energies (24 atoms, 48 k-points, bands at 4 k-points): 14 s on 16 vCPUs (AMD EPYC).", "Our DFT code, r²SCAN DFPT Γ-point phonons, permittivity and Born charges with their ground state (24 atoms, 60 k-points, further k-points of its own for the field's response): 6.5 min on 16 vCPUs (AMD EPYC).", "pydefect, finite-size charge corrections, 27 runs: 2 to 3 s each on 4 vCPUs, summing to 58 s.", "Our DFT code, r²SCAN relaxation of a supercell's atoms, to compare its spins, 2 runs (71 atoms, 1 k-point): 70 s (1 step) and 8.7 min (spin-polarised, 3 steps) on 4 vCPUs (Intel Xeon).", "Our DFT code, HSE06 single point of a supercell, to compare its spins, 2 runs (71 atoms, 1 k-point): 6.7 min and 21 min (spin-polarised) on 4 vCPUs (Intel Xeon).", "Its runs, timed or not, include those on the perfect crystal, and the semilocal search for the defect's structures."]}}